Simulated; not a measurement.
{"material": "amorphous Ta₂O₅", "defect": "C in place of O", "method": "These results are calculated by density functional theory, in the hybrid HSE06 unless a key names another functional. The film is modelled by 6 periodic cells, with no surface, which were chosen from 8 for a low energy and a wide gap. First the learned potential PET-MAD-S 1.6 quenched them from the melt at about 70 K/ps, with springs to keep hot anions from pairing. r²SCAN then aged each by keeping whichever of over 100 local disturbances lowered it, and r²SCAN+rVV10 relaxed it to zero stress. Plain r²SCAN then relaxed its atoms once more. Each site is a random O atom of a cell. The film only relaxes about the defect, and isn't melted or annealed with it, so an impurity that was there during growth may be bonded otherwise. Our plane-wave PAW DFT code relaxed each charge at fixed volume and spin, first in r²SCAN (500 eV) from distorted starts and from the neighbouring charges' structures, and then in HSE06 (450 eV) from the best of those, at Γ. Spin–orbit coupling and zero-point motion are left out. Charged cells have Kumagai and Oba's correction, and vertical levels that of Gake et al., both in our own code, with the film's dielectric constants from perturbation theory in r²SCAN, at Γ in one to three of its cells.", "known_error": "In our tests, mostly on vacancies, H and main-group guests in oxides and nitrides, a site's thermodynamic level in HSE06 moved by 0.05 eV in VASP at the same structures (root mean square), by 0.2 in a cell four times as large, and by 0.2 with 60% more starts, which moved a mean of six sites by 0.1. Most hardly moved, and a few by 1 eV or more. Those starts moved HSE06's vertical levels by 0.4 eV, and formation energies in both HSE06 and r²SCAN by 0.2, apart from two sites in Si₃N₄. Where we compared them, HSE06's gaps of such cells lay from about 1.5 eV under measured ones (SiO₂ and AlN) to about 1 over (Nb₂O₅), so whether a level near an edge is in a real film's gap isn't settled.", "check_against_measurements": "In HSE06, eleven vertical levels in amorphous oxides were 0.9 eV from measured absorption, photoemission and detrapping energies (root mean square), which misses our bar of 0.6, though an absorption also has the attraction that these leave out. The error in a change was 1.2 eV, against 2.1 for predicting none. HSE06's thermodynamic levels in two silicate glasses failed against redox potentials in melts: under 80% of pairs were in order, and changes were worse than predicting none. A melt compensates each charge and these cells don't, and the errors follow the defect's charge, by about 1 eV for each unit.", "definitions": "A level is the Fermi level at which two relaxed charges are equal in energy, whatever barrier lies between them. A vertical level keeps the atoms of its first charge, and has no attraction between electron and hole. Each method's edges are its own highest filled and lowest empty levels of the same cell with nothing added. They can be tail states, and they and the film's own traps can lie on the miscoordinated atoms that a fast quench leaves. U is the level at which a charge gains an electron less that at which it loses one. It is given only at sites where every carrier is on or beside the defect, so its mean needn't be the difference of the mean levels. A carrier counts as spread if under about half of it lies in a sphere of 15 atoms' volume. So small a cell can't hold a shallow, hydrogen-like state. A state with no unpaired electron is spin-restricted. Each method has its own state of each charge, which is the lowest that it found, except that one with a spread carrier has to be 0.7 eV lower to count, and one with a carrier trapped elsewhere 0.5 eV. Charges that weren't tried can be lower, as the film itself can trap further carriers. A bond is any contact within 0.45 Å of the covalent radii's sum that no third atom bridges at over 80°. Formation energies have the Fermi level at the method's own valence edge, and exchange atoms with graphite and O₂ molecules. They leave out what the glass itself gained, where undoing the defect shows a gain. An atom's spin or share is that in its Voronoi cell.", "charges_tried": ["+2", "+1", "0", "−1", "−2"], "site": "1 of 6", "place_angstrom": [1.51, 5.67, 7.2], "bonds_of_the_O_that_was_there_in_r2scan": "Ta at 2.00, Ta at 2.13, Ta at 2.16 Å", "the_host_cells_atoms_by_number_of_bonds_in_r2scan": {"O": {"2": 53, "3": 22}, "Ta": {"5": 9, "6": 20, "7": 1}}, "structure_before_relaxing_made_from_the_r2scan_host": {"lattice_angstrom": [[11.413, -0.349, -0.217], [-0.349, 11.32, 0.13], [-0.217, 0.13, 11.125]], "positions_angstrom": {"O1": [8.39, 8.03, 9.64], "O2": [5.21, 3.06, 1.51], "O3": [7.69, 10.3, 8.72], "O4": [4.25, 1.83, 8.13], "O5": [6.27, 1.08, 4.28], "O6": [5.85, 6.81, 9.1], "O7": [4.13, 5.44, 6.31], "O8": [10.69, 1.02, 4.06], "O9": [8.63, 0.53, 6.04], "O10": [5.92, 9.08, 10.5], "O11": [3.2, 9.25, 10.87], "O12": [-0.06, 3.34, 7.17], "O13": [9.57, 10.36, 0.02], "O14": [6.86, 10.73, 1.04], "O15": [0.57, 10.47, 2.25], "O16": [1.5, 1.7, 1.94], "O17": [8.65, 8.27, 1.44], "O18": [6.28, 3.87, 9.94], "O19": [6.14, 5.51, 0.68], "O20": [3.11, 7.39, 8.04], "O21": [9.28, 5.94, 2.8], "O22": [1.87, -0.03, 10.65], "O23": [9.98, 3.54, 9.46], "O24": [7.25, 4.32, 3.04], "O25": [9.88, 3.52, 2.8], "O26": [8.43, 2.85, 4.96], "O27": [3.79, 1.83, 3.54], "O28": [4.26, 0.06, 5.82], "O29": [0.79, 9.4, 8.11], "O30": [2.76, 4.32, 2.14], "O31": [4.85, 0.27, 10.2], "O32": [7.99, 2.65, 7.74], "O33": [5.07, 8.6, 1.82], "O34": [8.62, 4.3, 0.26], "O35": [10.56, 4.83, 5.13], "O36": [10.38, 7.06, 7.51], "O37": [-0.1, 9.56, 10.89], "O38": [4.64, -0.11, 1.82], "O39": [7.36, 7.9, 7.12], "O40": [9.51, 7.58, 5.26], "O41": [2.03, 5.76, 4.74], "O42": [10.84, 8.05, 3.03], "O43": [3.31, 2.27, -0.01], "O44": [3.38, 6.04, 10.67], "O45": [-0.06, 10.22, 5.11], "O46": [5.37, 9.81, 4.08], "O47": [7.79, 2.05, 1.37], "O48": [1.08, 4.5, 9.56], "O49": [0.58, 5.94, 2.25], "O50": [5.66, 3.14, 6.14], "O51": [4.26, 6.37, 3.05], "O52": [8.23, 5.36, 8.29], "O53": [10.3, 0.76, 1.53], "O54": [6.51, 0.71, 7.27], "O55": [1.75, 1.97, 8.68], "O56": [1.31, 8.18, 5.63], "O57": [0.87, 3.44, 4.14], "O58": [4.16, 7.89, 5.22], "O59": [0.0, 1.75, 10.65], "O60": [-0.08, 3.71, 1.16], "O61": [7.08, 7.5, 3.71], "O62": [2.76, 10.75, 8.67], "O63": [1.24, 7.51, 9.92], "O64": [10.34, 6.47, 0.13], "O65": [8.16, 1.45, 9.95], "O66": [2.15, 7.98, 2.87], "O67": [8.76, 9.84, 3.85], "O68": [7.89, 5.47, 5.55], "O69": [9.85, 9.88, 6.76], "O70": [5.2, 9.53, 7.87], "O71": [10.32, 0.97, 8.2], "O72": [2.59, 10.44, 4.03], "O73": [3.85, 4.58, 8.75], "O74": [2.52, 3.27, 6.22], "Ta75": [1.1, 9.34, 3.69], "Ta76": [3.37, 2.61, 1.91], "Ta77": [4.61, 0.02, 3.74], "Ta78": [1.64, 9.44, 9.86], "Ta79": [-0.04, 2.52, 2.77], "Ta80": [3.16, 1.22, 9.7], "Ta81": [8.88, 4.51, 4.22], "Ta82": [5.29, 7.96, 3.55], "Ta83": [5.01, 10.03, 0.52], "Ta84": [5.13, 5.49, 10.12], "Ta85": [-0.27, 8.85, 6.7], "Ta86": [9.63, 10.88, 5.09], "Ta87": [9.72, 8.22, -0.1], "Ta88": [4.08, 3.7, 7.03], "Ta89": [6.92, 3.82, 1.33], "Ta90": [2.92, 6.97, 6.23], "Ta91": [0.11, 2.85, 9.08], "Ta92": [0.8, 4.33, 5.88], "Ta93": [10.36, 4.92, 1.32], "Ta94": [4.39, 11.24, 7.65], "Ta95": [8.16, 3.8, 9.28], "Ta96": [2.38, 6.06, 2.94], "Ta97": [8.63, 6.63, 6.84], "Ta98": [8.56, 0.57, 0.56], "Ta99": [8.53, 0.69, 8.09], "Ta100": [6.61, 8.67, 8.83], "Ta101": [0.32, 0.05, 0.55], "Ta102": [9.0, 7.9, 3.32], "Ta103": [2.12, 6.02, 9.21], "Ta104": [7.01, 1.89, 5.72], "C105": [1.51, 5.67, 7.2]}}, "gap_in_hse06_ev": 4.85, "gap_in_r2scan_ev": 3.75, "levels": [{"charges": "+2/+1", "above_valence_edge_in_hse06_ev": 3.09, "below_conduction_edge_in_hse06_ev": 1.77, "above_valence_edge_in_r2scan_ev": 2.27}, {"charges": "+1/0", "above_valence_edge_in_hse06_ev": 2.49, "below_conduction_edge_in_hse06_ev": 2.36, "above_valence_edge_in_r2scan_ev": 1.82}, {"charges": "0/−1", "above_valence_edge_in_hse06_ev": 4.39, "below_conduction_edge_in_hse06_ev": 0.46, "above_valence_edge_in_r2scan_ev": 3.38}, {"charges": "−1/−2", "above_valence_edge_in_hse06_ev": 2.64, "below_conduction_edge_in_hse06_ev": 2.22, "above_valence_edge_in_r2scan_ev": 1.97}, {"charges": "+2/0", "above_valence_edge_in_hse06_ev": 2.79, "below_conduction_edge_in_hse06_ev": 2.06, "above_valence_edge_in_r2scan_ev": 2.04}, {"charges": "0/−2", "above_valence_edge_in_hse06_ev": 3.51, "below_conduction_edge_in_hse06_ev": 1.34, "above_valence_edge_in_r2scan_ev": 2.68}], "vertical_levels": [{"from_charge": "+2", "to_charge": "+1", "above_valence_edge_in_hse06_ev": 4.28, "below_conduction_edge_in_hse06_ev": 0.58}, {"from_charge": "+1", "to_charge": "+2", "above_valence_edge_in_hse06_ev": 1.82, "below_conduction_edge_in_hse06_ev": 3.03}, {"from_charge": "+1", "to_charge": "0", "above_valence_edge_in_hse06_ev": 4.47, "below_conduction_edge_in_hse06_ev": 0.39}, {"from_charge": "0", "to_charge": "+1", "above_valence_edge_in_hse06_ev": 1.02, "below_conduction_edge_in_hse06_ev": 3.84}, {"from_charge": "−1", "to_charge": "0", "above_valence_edge_in_hse06_ev": 1.26, "below_conduction_edge_in_hse06_ev": 3.59}, {"from_charge": "−1", "to_charge": "−2", "above_valence_edge_in_hse06_ev": 4.1, "below_conduction_edge_in_hse06_ev": 0.75}, {"from_charge": "−2", "to_charge": "−1", "above_valence_edge_in_hse06_ev": 1.35, "below_conduction_edge_in_hse06_ev": 3.51}], "u_by_charge_in_hse06_ev": {"+1": -0.6, "0": 1.9, "−1": -1.75}, "states_in_hse06": [{"charge": "+2", "unpaired_electrons": 0, "carriers": "on or beside the defect", "lowest_of_the_charges_tried_at_fermi_levels": "below 2.79 eV", "formation_energy_in_r2scan_ev": 3.09, "correction_included_in_hse06_ev": 0.29, "bonds_of_the_added_C": "O at 1.27, Ta at 2.30, Ta at 2.70 Å", "new_bonds_between_anions": ["O48–C105 at 1.27 Å"], "unpaired_electrons_tried_in_either_method": [0, 2], "starts": {"HSE06": 1, "r²SCAN": 12}, "largest_force_ev_per_angstrom": 0.029, "relaxed_positions_of_atoms_that_moved_over_0.15_angstrom": {"O12": [-0.1, 2.99, 6.92], "O19": [6.28, 5.46, 0.67], "O20": [3.16, 7.55, 8.04], "O23": [10.17, 3.55, 9.29], "O41": [1.99, 5.73, 4.89], "O44": [3.55, 6.13, 10.71], "O48": [1.04, 4.88, 8.69], "O55": [1.76, 2.23, 8.81], "O57": [1.02, 3.36, 3.98], "O59": [-0.13, 1.66, 10.55], "O71": [10.28, 0.72, 8.09], "Ta78": [1.61, 9.59, 9.85], "Ta91": [-0.08, 2.55, 8.86], "Ta92": [0.73, 4.09, 5.71], "Ta103": [2.36, 6.34, 9.28], "C105": [1.34, 5.33, 7.55]}}, {"charge": "+1", "unpaired_electrons": 1, "carriers": "on or beside the defect", "formation_energy_in_r2scan_ev": 5.36, "correction_included_in_hse06_ev": 0.07, "bonds_of_the_added_C": "O at 1.37, Ta at 2.19, Ta at 2.19, Ta at 2.50 Å", "new_bonds_between_anions": ["O48–C105 at 1.37 Å"], "atoms_with_most_spin": [{"atom": "C105", "spin": 0.59}, {"atom": "O48", "spin": 0.15, "from_the_added_atom_angstrom": 1.4, "bonds": "C at 1.37, Ta at 1.98, Ta at 2.47 Å"}], "unpaired_electrons_tried_in_either_method": [1, 3], "starts": {"HSE06": 1, "r²SCAN": 14}, "largest_force_ev_per_angstrom": 0.024, "relaxed_positions_of_atoms_that_moved_over_0.15_angstrom": {"O12": [-0.07, 3.02, 6.93], "O23": [10.15, 3.57, 9.32], "O48": [1.02, 4.88, 8.69], "O55": [1.8, 2.25, 8.8], "O57": [1.01, 3.41, 3.95], "O59": [-0.09, 1.7, 10.53], "O71": [10.31, 0.81, 8.11], "Ta91": [-0.03, 2.65, 8.87], "Ta92": [0.8, 4.12, 5.76], "Ta103": [2.3, 6.28, 9.23], "C105": [1.38, 5.37, 7.46]}}, {"charge": "0", "unpaired_electrons": 0, "carriers": "on or beside the defect", "lowest_of_the_charges_tried_at_fermi_levels": "above 2.79 eV and below 3.51 eV", "formation_energy_in_r2scan_ev": 7.17, "bonds_of_the_added_C": "O at 1.50, Ta at 2.16, Ta at 2.22, Ta at 2.23, Ta at 2.24 Å", "new_bonds_between_anions": ["O7–C105 at 1.50 Å"], "unpaired_electrons_tried_in_either_method": [0, 2], "starts": {"HSE06": 1, "r²SCAN": 14}, "largest_force_ev_per_angstrom": 0.053, "relaxed_positions_of_atoms_that_moved_over_0.15_angstrom": {"O4": [4.28, 1.63, 8.19], "O5": [6.09, 1.12, 4.48], "O7": [3.55, 5.24, 6.53], "O20": [2.95, 7.49, 8.02], "O26": [8.17, 2.93, 5.03], "O28": [4.14, -0.07, 5.86], "O29": [0.68, 9.48, 8.18], "O35": [10.6, 4.62, 5.11], "O38": [4.72, -0.21, 1.92], "O44": [3.53, 6.15, 10.7], "O46": [5.22, 9.73, 4.18], "O50": [5.32, 3.16, 6.38], "O53": [10.31, 0.78, 1.38], "O55": [2.08, 2.37, 8.64], "O57": [0.98, 3.43, 3.92], "O58": [4.21, 7.66, 5.33], "O59": [0.17, 1.74, 10.52], "O73": [3.94, 4.52, 8.94], "O74": [2.43, 2.82, 5.95], "Ta88": [3.55, 3.33, 7.33], "Ta90": [2.74, 7.06, 6.23], "Ta92": [0.93, 4.13, 5.75], "Ta94": [4.38, 11.08, 7.65], "Ta103": [2.28, 5.94, 9.25], "Ta104": [6.74, 2.05, 5.92], "C105": [2.21, 5.12, 7.17]}}, {"charge": "−1", "unpaired_electrons": 1, "carriers": "on or beside the defect", "formation_energy_in_r2scan_ev": 10.56, "correction_included_in_hse06_ev": 0.06, "bonds_of_the_added_C": "Ta at 2.04, Ta at 2.15, Ta at 2.25, Ta at 2.44 Å", "atoms_with_most_spin": [{"atom": "C105", "spin": 0.64}, {"atom": "O7", "spin": 0.14, "from_the_added_atom_angstrom": 2.5, "bonds": "Ta at 1.88, Ta at 2.01 Å"}], "unpaired_electrons_tried_in_either_method": [1], "starts": {"HSE06": 2, "r²SCAN": 14}, "largest_force_ev_per_angstrom": 0.031, "relaxed_positions_of_atoms_that_moved_over_0.15_angstrom": {"O5": [6.16, 1.12, 4.39], "O35": [10.61, 4.66, 5.09], "O50": [5.5, 3.18, 6.27], "O55": [1.85, 2.15, 8.72], "O57": [0.98, 3.42, 3.94], "O74": [2.51, 2.94, 5.98], "Ta88": [3.78, 3.72, 7.07], "Ta92": [0.92, 4.14, 5.82], "Ta104": [6.87, 2.0, 5.82], "C105": [1.87, 5.23, 7.26]}}, {"charge": "−2", "unpaired_electrons": 0, "lowest_of_the_charges_tried_at_fermi_levels": "above 3.51 eV", "formation_energy_in_r2scan_ev": 12.52, "correction_included_in_hse06_ev": 0.19, "bonds_of_the_added_C": "Ta at 2.02, Ta at 2.09, Ta at 2.10, Ta at 2.26 Å", "unpaired_electrons_tried_in_either_method": [0], "starts": {"HSE06": 2, "r²SCAN": 8}, "largest_force_ev_per_angstrom": 0.019, "relaxed_positions_of_atoms_that_moved_over_0.15_angstrom": {"O4": [4.23, 1.65, 8.18], "O5": [6.12, 1.19, 4.4], "O7": [4.38, 5.67, 6.13], "O20": [3.07, 7.54, 8.06], "O35": [10.61, 4.68, 5.11], "O50": [5.53, 3.27, 6.29], "O57": [0.94, 3.43, 3.96], "O74": [2.62, 3.12, 5.9], "Ta88": [3.83, 4.11, 6.92], "Ta92": [0.96, 4.2, 5.85], "Ta104": [6.85, 2.04, 5.84], "C105": [1.95, 5.34, 7.2]}}]}